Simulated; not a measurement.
{"formula": "YNiSi", "space_group": "P-6m2", "property": "Bader charges", "method": {"name": "r²SCAN, with Bader's analysis of the density", "program": "our DFT code", "known_error": "In our tests on over 100 crystals, our DFT code's and VASP's mean charges of an element differed by 0.01 e in the median, and by about 0.3 e at most, in perchlorates, where our DFT code's match a calculation with all the electrons."}, "notes": ["A Bader charge is not an oxidation state: in a salt it's usually smaller, and in an alloy it also counts how the atoms share the space.", "Our own script averages the atoms' charges, and gives any maximum of the density on a bond between two like atoms of a non-metal or metalloid to those atoms.", "Electrons between the atoms, as in an electride, count as an atom's unless the density has a maximum there."], "caution": "The crystal's structure or ground state is in some doubt; see the notes after the results.", "values": {"mean_charges_e": {"Y": 1.76, "Ni": -1.06, "Si": -0.7}, "mean_basin_volumes_Å3": {"Y": 15.2, "Ni": 18.7, "Si": 20.6}}, "structure": {"cell": {"a": 3.934, "c": 4.07}, "sites": [["Y", "1a", 0, 0, 0], ["Ni", "1d", "1/3", "2/3", 0.5], ["Si", "1f", "2/3", "1/3", 0.5]], "relaxed_in": "r²SCAN", "starting_structure": "a calculated one from the Alexandria database"}, "ground_state": {"method": "r²SCAN", "program": "our DFT code", "energy_above_hull_meV_per_atom": 27, "magnetic_order": "none"}, "notes_on_the_results": {"notes": ["The remaining notes are on the crystal's structure and ground state.", "The crystal lies 27 meV per atom above another structure of this formula, one built by analogy with a form of CeNiSi, in space group I4_1md.", "Another structure of this formula, one from the Materials Project in space group Pnma, lies 19 meV per atom below the crystal."]}, "run_times": {"this_property": ["Our DFT code, r²SCAN single point with Bader charges (3 atoms, 4,624 k-points): 29 s on 4 vCPUs (Intel Xeon)."]}}